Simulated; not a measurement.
{"material": "Cd on diamond(110)", "family": "contacts to diamond", "design": {"semiconductor": "diamond", "face": "(110)", "contact": "Cd", "termination": null}, "name": "Cd on diamond(110)", "semiconductor": "diamond", "semiconductor_face": "(110)", "contact": "Cd", "contact_structure": "hcp", "contact_space_group": "P6_3/mmc", "spin": "none, so any magnetic order is left out", "terminating_element": null, "segregated_element": null, "method": "Periodic cells of alternating semiconductor and contact, each with two interfaces and its own orientation of the contact, which takes the strain. The learned potential PET-MAD chose each cell's endings and arrangement. Our DFT code then relaxed all but the semiconductor's middle in r²SCAN (PAW, 480 eV). A barrier joins r²SCAN's Fermi level to the bulk's HSE06 band edges through the electrostatic potential in that middle, with spin–orbit coupling in the valence edge. It and the interface energy are means of the cell's two interfaces. The interface energy is against the bulk semiconductor and the strained contact, whose strain energy is the learned potential's, at the chemical potentials given, which are in the middle of any range that is left free, and against the pure element for any added atoms. That with no reservoir has each cell at the potentials that favour it least, of those that the two crystals allow. A relaxation has settled once its forces are under 0.12 eV/Å and the next step promises under 0.03 eV, or once they are under 0.35 eV/Å and two steps have gained under 0.03 eV.", "check_against_measurements": {"summary": "This method failed its comparison with measurements on such contacts. Against published hole barriers of 38 contacts on bare or terminated diamond, it was 0.62 eV off (root mean square), and 0.31 eV too high on average. The difference between two contacts or terminations was 0.66 eV off, which ties with the 0.67 eV of predicting none. Compounds and interface energies are unchecked. That comparison came before terminated faces were made to keep their order, and a rerun of most of those cases was no better. The calculated gap is 5.30 eV, against a measured 5.47 (as quoted by Baumann and Nemanich, Journal of Applied Physics 83, 2072, 1998). So these values are this method's, and aren't known to be a real contact's.", "properties": {}}, "notes": ["every interface is clean and at 0 K; the search lets the outer 3 to 4 Å of each crystal mix, which for a reactive metal can take up most or all of the contact, as that may be only 11 Å thick", "the search is short and can miss the lowest arrangement, and the barriers have no image lowering or band bending", "the k-mesh is shifted to leave out the zone's centre, so states at a band's very edge aren't sampled; a negative barrier means that the Fermi level lies in the band, and its size is rough", "VASP supplied the band edges' small steps from the k-mesh to the true extrema, and the spin–orbit shift"], "electron_barrier_eV": 3.86, "hole_barrier_eV": 1.44, "hse06_band_gap_eV": 5.3, "interface_energy_J_per_m2": 4.66, "interface_energy_with_no_reservoir_J_per_m2": 4.66, "values_are": "means over the cells", "cells_without_a_result": 0, "barrier_standard_error_eV": 0.08, "barrier_standard_error_is": "from the 0.14 eV by which such a contact's cells usually scatter", "chemical_potentials_against_the_elements_eV": {"C": 0.0, "Cd": 0.0}, "cells": [{"contact_face": "(0001)", "contact_strains_percent": [5.1, -6.6], "area_angstrom2": 44.8, "formula": "C120Cd25", "electron_barrier_eV": 3.85, "hole_barrier_eV": 1.44, "interface_energy_J_per_m2": 4.38, "k_mesh": [4, 4, 1], "largest_force_eV_per_angstrom": 0.169, "relaxation_settled": true, "thickest_mixed_layer_angstrom": 0.0, "contact_atoms": 25, "contact_atoms_over_3.6_angstrom_from_the_semiconductors": 17, "structure_from_the_learned_potential": {"lattice_angstrom": [[-5.035, 3.561, 0.0], [-2.518, -7.121, 0.0], [-3.123, -1.338, 27.902]], "species": ["Cd", "Cd", "Cd", "Cd", "Cd", "Cd", "Cd", "Cd", "Cd", "C", "C", "C", "C", "C", "C", "C", "C", "C", "C", "C", "C", "C", "C", "C", "C", "C", "C", "C", "C", "C", "C", "C", "C", "C", "C", "C", "C", "C", "C", "C", "C", "C", "C", "C", "C", "C", "C", "C", "C", "C", "C", "C", "C", "C", "C", "C", "C", "C", "C", "C", "C", "C", "C", "C", "C", "C", "C", "C", "C", "C", "C", "C", "C", "C", "C", "C", "C", "C", "C", "C", "C", "C", "C", "C", "C", "C", "C", "C", "C", "C", "C", "C", "C", "C", "C", "C", "C", "C", "C", "C", "C", "C", "C", "C", "C", "C", "C", "C", "C", "C", "C", "C", "C", "C", "C", "C", "C", "C", "C", "C", "C", "C", "C", "C", "C", "C", "C", "C", "C", "Cd", "Cd", "Cd", "Cd", "Cd", "Cd", "Cd", "Cd", "Cd", "Cd", "Cd", "Cd", "Cd", "Cd", "Cd", "Cd"], "cartesian_positions_angstrom": [[-4.375, -3.054, -11.146], [-5.708, -0.442, -11.089], [-3.627, 1.777, -10.936], [-2.89, -5.875, -11.111], [-2.042, -1.24, -11.001], [-5.975, -3.164, -8.702], [-2.781, -3.075, -8.69], [-4.689, 0.505, -8.624], [-1.6, 0.388, -8.653], [-2.518, -4.507, -6.916], [-6.288, -1.731, -6.922], [-3.792, -5.278, -6.915], [-5.016, -0.956, -6.909], [-5.056, -4.514, -6.885], [-3.757, -1.724, -6.875], [-3.79, 1.843, -6.856], [-2.504, -0.959, -6.858], [-5.044, 2.588, -6.82], [-1.25, -1.711, -6.82], [-5.04, -3.539, -5.691], [-2.524, -7.088, -5.682], [-6.301, -2.671, -5.682], [-3.77, -2.69, -5.682], [-2.52, -3.554, -5.685], [-1.263, 0.891, -5.68], [-1.254, -2.717, -5.681], [-2.513, 0.021, -5.666], [-3.771, 0.865, -5.673], [-5.023, 0.001, -5.672], [-5.021, 2.666, -4.406], [-5.034, -4.451, -4.412], [-3.766, 1.771, -4.411], [-6.303, -1.775, -4.403], [-2.526, -4.44, -4.414], [-5.04, -0.89, -4.406], [-2.513, -0.89, -4.398], [-3.775, -5.337, -4.417], [-1.253, -1.784, -4.406], [-3.779, -1.776, -4.405], [-2.518, 0.0, -3.147], [-3.777, -2.67, -3.147], [-5.036, -3.561, -3.147], [-3.777, 0.89, -3.147], [0.0, 0.0, -3.147], [-1.259, -2.67, -3.147], [-2.518, -3.561, -3.147], [-1.259, 0.89, -3.147], [-5.036, 0.0, -3.147], [-6.294, -2.67, -3.147], [-3.777, -5.341, -1.888], [-2.518, -0.89, -1.888], [-3.777, -1.78, -1.888], [-5.036, -4.451, -1.888], [-6.294, -1.78, -1.888], [-5.036, 2.67, -1.888], [-1.259, -1.78, -1.888], [-2.518, -4.451, -1.888], [-3.777, 1.78, -1.888], [-5.036, -0.89, -1.888], [-2.518, -3.561, -0.629], [-1.259, 0.89, -0.629], [-2.518, 0.0, -0.629], [-3.777, -2.67, -0.629], [-5.036, 0.0, -0.629], [-6.294, -2.67, -0.629], [0.0, 0.0, -0.629], [-1.259, -2.67, -0.629], [-5.036, -3.561, -0.629], [-3.777, 0.89, -0.629], [-1.259, -1.78, 0.629], [-2.518, -4.451, 0.629], [-3.777, -5.341, 0.629], [-2.518, -0.89, 0.629], [-3.777, 1.78, 0.629], [-5.036, -0.89, 0.629], [-6.294, -1.78, 0.629], [-5.036, 2.67, 0.629], [-3.777, -1.78, 0.629], [-5.036, -4.451, 0.629], [0.0, 0.0, 1.888], [-1.259, -2.67, 1.888], [-2.518, -3.561, 1.888], [-1.259, 0.89, 1.888], [-5.036, -3.561, 1.888], [-3.777, 0.89, 1.888], [-5.036, 0.0, 1.888], [-6.294, -2.67, 1.888], [-2.518, 0.0, 1.888], [-3.777, -2.67, 1.888], [-6.294, -1.78, 3.147], [-5.036, 2.67, 3.147], [-1.259, -1.78, 3.147], [-2.518, -4.451, 3.147], [-3.777, -1.78, 3.147], [-5.036, -4.451, 3.147], [-3.777, 1.78, 3.147], [-5.036, -0.89, 3.147], [-3.777, -5.341, 3.147], [-2.518, -0.89, 3.147], [-1.264, 0.898, 4.41], [-6.298, -2.676, 4.406], [-1.258, -2.667, 4.407], [-3.773, -2.674, 4.404], [-2.516, 0.005, 4.404], [-5.036, -3.559, 4.408], [-5.032, 0.005, 4.403], [-3.773, 0.897, 4.411], [-2.527, -7.117, 4.406], [-2.514, -3.564, 4.41], [-3.776, -1.755, 5.663], [-5.034, -0.905, 5.665], [-2.527, -0.887, 5.668], [-6.277, -1.783, 5.669], [-3.775, -5.332, 5.68], [-5.038, 2.673, 5.678], [-1.264, -1.738, 5.676], [-5.034, -4.47, 5.683], [-2.504, -4.499, 5.678], [-3.787, 1.803, 5.685], [-2.513, -3.486, 6.803], [-1.27, -2.745, 6.82], [-3.757, -2.726, 6.852], [-5.052, 0.055, 6.867], [-5.008, -3.502, 6.88], [-3.796, 0.831, 6.888], [-6.272, -2.735, 6.895], [-2.531, 0.06, 6.9], [-1.265, 0.835, 6.907], [-2.515, -7.055, 6.906], [-2.778, -1.436, 8.607], [-5.87, -1.296, 8.634], [-4.107, -4.87, 8.692], [-4.674, 2.206, 8.676], [-1.719, -3.351, 11.083], [-1.691, -0.343, 11.058], [-6.706, -2.821, 11.065], [-4.203, -1.634, 11.174], [-4.209, 1.34, 11.468], [-4.204, -4.551, 11.639], [-5.676, -4.789, 14.362], [-3.122, -6.575, 13.939], [-5.705, 1.174, 14.183], [-5.674, -1.774, 13.994], [-3.136, -0.64, 13.854], [-3.158, -3.579, 14.344]]}, "structure_relaxed_in_r2scan": {"lattice_angstrom": [[-5.035, 3.561, 0.0], [-2.518, -7.121, 0.0], [-3.428, -0.533, 27.635]], "species": ["Cd", "Cd", "Cd", "Cd", "Cd", "Cd", "Cd", "Cd", "Cd", "C", "C", "C", "C", "C", "C", "C", "C", "C", "C", "C", "C", "C", "C", "C", "C", "C", "C", "C", "C", "C", "C", "C", "C", "C", "C", "C", "C", "C", "C", "C", "C", "C", "C", "C", "C", "C", "C", "C", "C", "C", "C", "C", "C", "C", "C", "C", "C", "C", "C", "C", "C", "C", "C", "C", "C", "C", "C", "C", "C", "C", "C", "C", "C", "C", "C", "C", "C", "C", "C", "C", "C", "C", "C", "C", "C", "C", "C", "C", "C", "C", "C", "C", "C", "C", "C", "C", "C", "C", "C", "C", "C", "C", "C", "C", "C", "C", "C", "C", "C", "C", "C", "C", "C", "C", "C", "C", "C", "C", "C", "C", "C", "C", "C", "C", "C", "C", "C", "C", "C", "Cd", "Cd", "Cd", "Cd", "Cd", "Cd", "Cd", "Cd", "Cd", "Cd", "Cd", "Cd", "Cd", "Cd", "Cd", "Cd"], "cartesian_positions_angstrom": [[-4.107, -3.29, -11.112], [-5.608, -0.867, -10.917], [-3.441, 1.572, -10.907], [-2.941, -6.119, -11.212], [-1.594, -1.628, -10.95], [-5.885, -3.101, -8.737], [-2.693, -3.058, -8.653], [-4.687, 0.524, -8.608], [-1.573, 0.378, -8.664], [-2.519, -4.505, -6.913], [-6.286, -1.732, -6.908], [-3.799, -5.28, -6.913], [-5.015, -0.95, -6.89], [-5.061, -4.508, -6.868], [-3.752, -1.711, -6.841], [-3.803, 1.85, -6.845], [-2.505, -0.954, -6.83], [-5.052, 2.598, -6.79], [-1.251, -1.708, -6.802], [-5.045, -3.543, -5.685], [-2.524, -7.069, -5.679], [-6.294, -2.662, -5.685], [-3.771, -2.701, -5.684], [-2.516, -3.57, -5.68], [-1.265, 0.906, -5.678], [-1.254, -2.718, -5.675], [-2.515, 0.036, -5.668], [-3.78, 0.871, -5.664], [-5.028, -0.003, -5.67], [-5.037, 2.672, -4.407], [-5.036, -4.449, -4.407], [-3.779, 1.787, -4.404], [-6.293, -1.778, -4.407], [-2.517, -4.454, -4.409], [-5.032, -0.895, -4.405], [-2.516, -0.894, -4.406], [-3.779, -5.333, -4.405], [-1.258, -1.783, -4.406], [-3.776, -1.782, -4.408], [-2.518, 0.0, -3.147], [-3.777, -2.67, -3.147], [-5.036, -3.561, -3.147], [-3.777, 0.89, -3.147], [0.0, 0.0, -3.147], [-1.259, -2.67, -3.147], [-2.518, -3.561, -3.147], [-1.259, 0.89, -3.147], [-5.036, 0.0, -3.147], [-6.294, -2.67, -3.147], [-3.777, -5.341, -1.888], [-2.518, -0.89, -1.888], [-3.777, -1.78, -1.888], [-5.036, -4.451, -1.888], [-6.294, -1.78, -1.888], [-5.036, 2.67, -1.888], [-1.259, -1.78, -1.888], [-2.518, -4.451, -1.888], [-3.777, 1.78, -1.888], [-5.036, -0.89, -1.888], [-2.518, -3.561, -0.629], [-1.259, 0.89, -0.629], [-2.518, 0.0, -0.629], [-3.777, -2.67, -0.629], [-5.036, 0.0, -0.629], [-6.294, -2.67, -0.629], [0.0, 0.0, -0.629], [-1.259, -2.67, -0.629], [-5.036, -3.561, -0.629], [-3.777, 0.89, -0.629], [-1.259, -1.78, 0.629], [-2.518, -4.451, 0.629], [-3.777, -5.341, 0.629], [-2.518, -0.89, 0.629], [-3.777, 1.78, 0.629], [-5.036, -0.89, 0.629], [-6.294, -1.78, 0.629], [-5.036, 2.67, 0.629], [-3.777, -1.78, 0.629], [-5.036, -4.451, 0.629], [0.0, 0.0, 1.888], [-1.259, -2.67, 1.888], [-2.518, -3.561, 1.888], [-1.259, 0.89, 1.888], [-5.036, -3.561, 1.888], [-3.777, 0.89, 1.888], [-5.036, 0.0, 1.888], [-6.294, -2.67, 1.888], [-2.518, 0.0, 1.888], [-3.777, -2.67, 1.888], [-6.294, -1.78, 3.147], [-5.036, 2.67, 3.147], [-1.259, -1.78, 3.147], [-2.518, -4.451, 3.147], [-3.777, -1.78, 3.147], [-5.036, -4.451, 3.147], [-3.777, 1.78, 3.147], [-5.036, -0.89, 3.147], [-3.777, -5.341, 3.147], [-2.518, -0.89, 3.147], [-1.258, 0.885, 4.406], [-6.29, -2.677, 4.406], [-1.262, -2.668, 4.406], [-3.773, -2.675, 4.405], [-2.524, 0.009, 4.404], [-5.033, -3.561, 4.407], [-5.042, 0.003, 4.406], [-3.783, 0.892, 4.408], [-2.516, -7.119, 4.406], [-2.517, -3.562, 4.405], [-3.775, -1.753, 5.664], [-5.038, -0.911, 5.664], [-2.524, -0.883, 5.67], [-6.287, -1.782, 5.671], [-3.776, -5.349, 5.68], [-5.034, 2.672, 5.679], [-1.264, -1.737, 5.674], [-5.029, -4.475, 5.686], [-2.514, -4.499, 5.675], [-3.782, 1.798, 5.686], [-2.514, -3.485, 6.791], [-1.275, -2.738, 6.814], [-3.762, -2.732, 6.837], [-5.058, 0.057, 6.852], [-5.013, -3.494, 6.858], [-3.801, 0.826, 6.869], [-6.275, -2.733, 6.885], [-2.536, 0.061, 6.897], [-1.262, 0.832, 6.902], [-2.514, -7.067, 6.897], [-2.732, -1.446, 8.602], [-5.816, -1.286, 8.627], [-3.978, -4.888, 8.699], [-4.632, 2.215, 8.676], [-1.742, -3.161, 11.018], [-1.741, -0.148, 10.983], [-6.758, -2.649, 11.016], [-4.237, -1.464, 11.12], [-4.252, 1.537, 11.419], [-4.22, -4.393, 11.576], [-5.709, -4.608, 14.263], [-3.144, -6.324, 13.811], [-5.794, 1.468, 13.917], [-5.674, -1.575, 13.832], [-3.175, -0.386, 13.676], [-3.164, -3.413, 14.236]]}}, {"contact_face": "(0001)", "contact_strains_percent": [2.9, -2.0], "area_angstrom2": 53.8, "formula": "C144Cd31", "electron_barrier_eV": 3.89, "hole_barrier_eV": 1.41, "interface_energy_J_per_m2": 4.84, "k_mesh": [6, 4, 1], "largest_force_eV_per_angstrom": 0.269, "relaxation_settled": true, "thickest_mixed_layer_angstrom": 0.0, "contact_atoms": 31, "contact_atoms_over_3.6_angstrom_from_the_semiconductors": 21, "structure_from_the_learned_potential": {"lattice_angstrom": [[-5.035, 0.0, 0.0], [-2.518, -10.682, 0.0], [0.125, 1.928, 28.411]], "species": ["Cd", "Cd", "Cd", "Cd", "Cd", "Cd", "Cd", "Cd", "Cd", "Cd", "Cd", "Cd", "C", "C", "C", "C", "C", "C", "C", "C", "C", "C", "C", "C", "C", "C", "C", "C", "C", "C", "C", "C", "C", "C", "C", "C", "C", "C", "C", "C", "C", "C", "C", "C", "C", "C", "C", "C", "C", "C", "C", "C", "C", "C", "C", "C", "C", "C", "C", "C", "C", "C", "C", "C", "C", "C", "C", "C", "C", "C", "C", "C", "C", "C", "C", "C", "C", "C", "C", "C", "C", "C", "C", "C", "C", "C", "C", "C", "C", "C", "C", "C", "C", "C", "C", "C", "C", "C", "C", "C", "C", "C", "C", "C", "C", "C", "C", "C", "C", "C", "C", "C", "C", "C", "C", "C", "C", "C", "C", "C", "C", "C", "C", "C", "C", "C", "C", "C", "C", "C", "C", "C", "C", "C", "C", "C", "C", "C", "C", "C", "C", "C", "C", "C", "C", "C", "C", "C", "C", "C", "C", "C", "C", "C", "C", "C", "Cd", "Cd", "Cd", "Cd", "Cd", "Cd", "Cd", "Cd", "Cd", "Cd", "Cd", "Cd", "Cd", "Cd", "Cd", "Cd", "Cd", "Cd", "Cd"], "cartesian_positions_angstrom": [[-3.505, -3.15, -11.56], [-6.01, -7.702, -11.528], [-1.055, -1.564, -11.498], [-3.532, -6.101, -11.482], [-3.537, -9.239, -11.326], [-6.023, -4.646, -11.255], [-3.575, -0.046, -11.092], [-2.49, -7.436, -9.071], [-4.639, -2.1, -9.023], [-2.107, -3.321, -8.763], [-4.475, -10.214, -8.664], [-5.009, -6.352, -8.647], [-2.506, -4.51, -6.908], [-2.522, -8.104, -6.913], [-3.79, -8.878, -6.876], [-3.768, -1.692, -6.887], [-2.503, -0.919, -6.892], [-5.04, -8.082, -6.878], [-3.775, -5.273, -6.883], [-1.25, -1.714, -6.876], [-1.236, -5.274, -6.849], [-5.032, -0.98, -6.794], [-6.289, -8.801, -6.781], [-5.021, -4.545, -6.776], [-2.517, -3.546, -5.69], [-2.518, -7.114, -5.693], [-6.295, -6.263, -5.681], [-3.768, -2.683, -5.691], [-3.774, -6.257, -5.689], [-1.255, -2.691, -5.682], [-6.291, -9.82, -5.677], [-5.026, -3.521, -5.686], [-2.519, -10.652, -5.681], [-5.032, -7.104, -5.676], [-3.782, -9.81, -5.664], [-5.034, -10.675, -5.665], [-2.52, -4.447, -4.409], [-2.52, -8.016, -4.406], [-3.77, -5.34, -4.405], [-3.77, -1.778, -4.409], [-1.26, -5.339, -4.403], [-1.258, -1.781, -4.401], [-5.031, -0.897, -4.397], [-5.031, -4.455, -4.399], [-6.288, -8.891, -4.396], [-5.028, -8.007, -4.404], [-3.778, -8.903, -4.402], [-2.514, -0.892, -4.396], [0.0, 0.0, -3.147], [-1.259, -2.67, -3.147], [-2.518, -7.121, -3.147], [-3.777, -9.792, -3.147], [-2.518, 0.0, -3.147], [-3.777, -2.67, -3.147], [-5.036, -7.121, -3.147], [-6.294, -9.792, -3.147], [-5.036, -3.561, -3.147], [-6.294, -6.231, -3.147], [-2.518, -3.561, -3.147], [-3.777, -6.231, -3.147], [-6.294, -8.902, -1.888], [-5.036, -0.89, -1.888], [-1.259, -5.341, -1.888], [-2.518, -8.011, -1.888], [-3.777, -8.902, -1.888], [-2.518, -0.89, -1.888], [-3.777, -5.341, -1.888], [-5.036, -8.011, -1.888], [-3.777, -1.78, -1.888], [-5.036, -4.451, -1.888], [-1.259, -1.78, -1.888], [-2.518, -4.451, -1.888], [-5.036, -7.121, -0.629], [-6.294, -9.792, -0.629], [-5.036, -3.561, -0.629], [-6.294, -6.231, -0.629], [-2.518, -7.121, -0.629], [-3.777, -9.792, -0.629], [-2.518, -3.561, -0.629], [-3.777, -6.231, -0.629], [-2.518, 0.0, -0.629], [-3.777, -2.67, -0.629], [0.0, 0.0, -0.629], [-1.259, -2.67, -0.629], [-3.777, -5.341, 0.629], [-5.036, -8.011, 0.629], [-3.777, -1.78, 0.629], [-5.036, -4.451, 0.629], [-6.294, -5.341, 0.629], [-2.518, -8.011, 0.629], [-1.259, -1.78, 0.629], [-2.518, -4.451, 0.629], [-3.777, -8.902, 0.629], [-2.518, -0.89, 0.629], [-6.294, -8.902, 0.629], [-5.036, -0.89, 0.629], [-2.518, -3.561, 1.888], [-3.777, -6.231, 1.888], [-2.518, 0.0, 1.888], [-3.777, -2.67, 1.888], [-5.036, -3.561, 1.888], [-6.294, -6.231, 1.888], [0.0, 0.0, 1.888], [-1.259, -2.67, 1.888], [-2.518, -7.121, 1.888], [-3.777, -9.792, 1.888], [-5.036, -7.121, 1.888], [-6.294, -9.792, 1.888], [-1.259, -1.78, 3.147], [-2.518, -4.451, 3.147], [-3.777, -8.902, 3.147], [-2.518, -0.89, 3.147], [-3.777, -1.78, 3.147], [-5.036, -4.451, 3.147], [-6.294, -8.902, 3.147], [-5.036, -0.89, 3.147], [-1.259, -5.341, 3.147], [-2.518, -8.011, 3.147], [-3.777, -5.341, 3.147], [-5.036, -8.011, 3.147], [-1.265, -2.679, 4.395], [-5.036, -10.676, 4.398], [-3.779, -9.786, 4.409], [-2.524, -3.563, 4.396], [-7.555, -10.678, 4.397], [-6.298, -6.23, 4.406], [-3.782, -2.673, 4.4], [-5.04, -3.566, 4.41], [-6.294, -9.79, 4.402], [-2.522, -7.122, 4.408], [-3.779, -6.231, 4.405], [-5.038, -7.118, 4.409], [-3.778, -1.768, 5.666], [-2.529, -0.892, 5.668], [-2.522, -4.467, 5.668], [-2.52, -8.037, 5.673], [-1.275, -1.755, 5.683], [-5.042, -0.931, 5.672], [-6.292, -8.872, 5.683], [-3.777, -5.32, 5.689], [-1.263, -5.318, 5.689], [-5.036, -4.466, 5.693], [-3.784, -8.88, 5.693], [-5.036, -8.017, 5.696], [-2.516, -10.594, 6.752], [-1.274, -2.777, 6.785], [-6.305, -9.873, 6.853], [-2.521, -7.078, 6.864], [-2.528, -3.487, 6.866], [-3.77, -6.291, 6.88], [-6.311, -6.291, 6.874], [-3.774, -2.686, 6.89], [-3.77, -9.887, 6.878], [-5.043, -10.642, 6.899], [-5.04, -3.468, 6.906], [-5.042, -7.044, 6.931], [-2.571, -5.183, 8.614], [-2.562, -8.81, 8.622], [-3.113, -1.34, 8.658], [-5.078, -7.859, 9.061], [-5.101, -4.211, 9.034], [-6.48, -10.307, 11.054], [-1.449, -1.148, 11.138], [-4.032, -5.816, 11.33], [-4.018, -2.63, 11.35], [-6.554, -7.281, 11.586], [-3.962, -8.892, 11.578], [-1.576, -4.217, 11.478], [-4.961, -7.299, 14.349], [-2.476, -5.738, 14.183], [-4.973, -4.213, 14.185], [-4.99, -10.337, 14.175], [-2.425, -8.804, 14.306], [-2.437, -2.671, 14.058], [-4.979, -1.163, 14.091]]}, "structure_relaxed_in_r2scan": {"lattice_angstrom": [[-5.035, 0.0, 0.0], [-2.518, -10.682, 0.0], [0.152, 2.215, 28.243]], "species": ["Cd", "Cd", "Cd", "Cd", "Cd", "Cd", "Cd", "Cd", "Cd", "Cd", "Cd", "Cd", "C", "C", "C", "C", "C", "C", "C", "C", "C", "C", "C", "C", "C", "C", "C", "C", "C", "C", "C", "C", "C", "C", "C", "C", "C", "C", "C", "C", "C", "C", "C", "C", "C", "C", "C", "C", "C", "C", "C", "C", "C", "C", "C", "C", "C", "C", "C", "C", "C", "C", "C", "C", "C", "C", "C", "C", "C", "C", "C", "C", "C", "C", "C", "C", "C", "C", "C", "C", "C", "C", "C", "C", "C", "C", "C", "C", "C", "C", "C", "C", "C", "C", "C", "C", "C", "C", "C", "C", "C", "C", "C", "C", "C", "C", "C", "C", "C", "C", "C", "C", "C", "C", "C", "C", "C", "C", "C", "C", "C", "C", "C", "C", "C", "C", "C", "C", "C", "C", "C", "C", "C", "C", "C", "C", "C", "C", "C", "C", "C", "C", "C", "C", "C", "C", "C", "C", "C", "C", "C", "C", "C", "C", "C", "C", "Cd", "Cd", "Cd", "Cd", "Cd", "Cd", "Cd", "Cd", "Cd", "Cd", "Cd", "Cd", "Cd", "Cd", "Cd", "Cd", "Cd", "Cd", "Cd"], "cartesian_positions_angstrom": [[-3.435, -3.158, -11.543], [-6.011, -7.685, -11.485], [-1.003, -1.583, -11.425], [-3.512, -6.079, -11.54], [-3.505, -9.235, -11.278], [-5.969, -4.643, -11.046], [-3.531, -0.06, -10.96], [-2.543, -7.399, -9.048], [-4.594, -2.139, -8.979], [-2.055, -3.289, -8.699], [-4.402, -10.232, -8.638], [-5.053, -6.343, -8.63], [-2.515, -4.52, -6.866], [-2.514, -8.111, -6.907], [-3.779, -8.884, -6.864], [-3.783, -1.686, -6.874], [-2.515, -0.916, -6.86], [-5.03, -8.084, -6.885], [-3.786, -5.259, -6.85], [-1.264, -1.707, -6.859], [-1.25, -5.28, -6.837], [-5.044, -0.944, -6.825], [-6.281, -8.82, -6.804], [-5.038, -4.528, -6.785], [-2.518, -3.547, -5.676], [-2.518, -7.12, -5.695], [-6.291, -6.267, -5.685], [-3.772, -2.674, -5.688], [-3.777, -6.265, -5.696], [-1.264, -2.68, -5.677], [-6.29, -9.815, -5.676], [-5.034, -3.518, -5.682], [-2.523, -10.656, -5.67], [-5.035, -7.121, -5.672], [-3.783, -9.804, -5.66], [-5.032, -10.674, -5.652], [-2.52, -4.456, -4.408], [-2.517, -8.015, -4.411], [-3.775, -5.346, -4.412], [-3.78, -1.776, -4.408], [-1.262, -5.345, -4.41], [-1.256, -1.779, -4.405], [-5.038, -0.891, -4.403], [-5.033, -4.457, -4.406], [-6.295, -8.899, -4.402], [-5.038, -8.017, -4.401], [-3.778, -8.9, -4.405], [-2.517, -0.899, -4.398], [0.0, 0.0, -3.147], [-1.259, -2.67, -3.147], [-2.518, -7.121, -3.147], [-3.777, -9.792, -3.147], [-2.518, 0.0, -3.147], [-3.777, -2.67, -3.147], [-5.036, -7.121, -3.147], [-6.294, -9.792, -3.147], [-5.036, -3.561, -3.147], [-6.294, -6.231, -3.147], [-2.518, -3.561, -3.147], [-3.777, -6.231, -3.147], [-6.294, -8.902, -1.888], [-5.036, -0.89, -1.888], [-1.259, -5.341, -1.888], [-2.518, -8.011, -1.888], [-3.777, -8.902, -1.888], [-2.518, -0.89, -1.888], [-3.777, -5.341, -1.888], [-5.036, -8.011, -1.888], [-3.777, -1.78, -1.888], [-5.036, -4.451, -1.888], [-1.259, -1.78, -1.888], [-2.518, -4.451, -1.888], [-5.036, -7.121, -0.629], [-6.294, -9.792, -0.629], [-5.036, -3.561, -0.629], [-6.294, -6.231, -0.629], [-2.518, -7.121, -0.629], [-3.777, -9.792, -0.629], [-2.518, -3.561, -0.629], [-3.777, -6.231, -0.629], [-2.518, 0.0, -0.629], [-3.777, -2.67, -0.629], [0.0, 0.0, -0.629], [-1.259, -2.67, -0.629], [-3.777, -5.341, 0.629], [-5.036, -8.011, 0.629], [-3.777, -1.78, 0.629], [-5.036, -4.451, 0.629], [-6.294, -5.341, 0.629], [-2.518, -8.011, 0.629], [-1.259, -1.78, 0.629], [-2.518, -4.451, 0.629], [-3.777, -8.902, 0.629], [-2.518, -0.89, 0.629], [-6.294, -8.902, 0.629], [-5.036, -0.89, 0.629], [-2.518, -3.561, 1.888], [-3.777, -6.231, 1.888], [-2.518, 0.0, 1.888], [-3.777, -2.67, 1.888], [-5.036, -3.561, 1.888], [-6.294, -6.231, 1.888], [0.0, 0.0, 1.888], [-1.259, -2.67, 1.888], [-2.518, -7.121, 1.888], [-3.777, -9.792, 1.888], [-5.036, -7.121, 1.888], [-6.294, -9.792, 1.888], [-1.259, -1.78, 3.147], [-2.518, -4.451, 3.147], [-3.777, -8.902, 3.147], [-2.518, -0.89, 3.147], [-3.777, -1.78, 3.147], [-5.036, -4.451, 3.147], [-6.294, -8.902, 3.147], [-5.036, -0.89, 3.147], [-1.259, -5.341, 3.147], [-2.518, -8.011, 3.147], [-3.777, -5.341, 3.147], [-5.036, -8.011, 3.147], [-1.261, -2.677, 4.402], [-5.034, -10.679, 4.407], [-3.775, -9.794, 4.408], [-2.516, -3.56, 4.4], [-7.55, -10.68, 4.403], [-6.29, -6.234, 4.407], [-3.775, -2.674, 4.405], [-5.037, -3.563, 4.412], [-6.291, -9.792, 4.403], [-2.52, -7.117, 4.405], [-3.779, -6.234, 4.404], [-5.032, -7.119, 4.412], [-3.775, -1.769, 5.661], [-2.522, -0.902, 5.668], [-2.518, -4.468, 5.666], [-2.522, -8.028, 5.671], [-1.267, -1.762, 5.678], [-5.038, -0.931, 5.669], [-6.294, -8.871, 5.678], [-3.771, -5.325, 5.678], [-1.262, -5.329, 5.686], [-5.033, -4.468, 5.691], [-3.782, -8.883, 5.691], [-5.035, -8.012, 5.694], [-2.522, -10.615, 6.779], [-1.258, -2.756, 6.81], [-6.306, -9.869, 6.825], [-2.52, -7.076, 6.858], [-2.503, -3.49, 6.852], [-3.772, -6.294, 6.851], [-6.311, -6.286, 6.87], [-3.757, -2.698, 6.858], [-3.776, -9.887, 6.857], [-5.045, -10.643, 6.873], [-5.026, -3.473, 6.877], [-5.043, -7.032, 6.907], [-2.535, -5.207, 8.633], [-2.504, -8.854, 8.629], [-3.149, -1.347, 8.626], [-5.012, -7.89, 9.008], [-5.056, -4.158, 9.012], [-6.434, -10.322, 10.995], [-1.409, -1.156, 10.981], [-3.986, -5.844, 11.301], [-3.982, -2.609, 11.295], [-6.499, -7.32, 11.531], [-3.907, -8.924, 11.538], [-1.533, -4.217, 11.437], [-4.944, -7.184, 14.317], [-2.443, -5.634, 14.045], [-4.944, -4.119, 14.096], [-4.938, -10.232, 14.082], [-2.406, -8.669, 14.24], [-2.395, -2.561, 13.91], [-4.934, -1.073, 14.054]]}}, {"contact_face": "(0001)", "contact_strains_percent": [-2.0, -3.9], "area_angstrom2": 35.9, "formula": "C96Cd26", "electron_barrier_eV": 3.84, "hole_barrier_eV": 1.45, "interface_energy_J_per_m2": 4.78, "k_mesh": [6, 4, 1], "largest_force_eV_per_angstrom": 0.238, "relaxation_settled": true, "thickest_mixed_layer_angstrom": 0.0, "contact_atoms": 26, "contact_atoms_over_3.6_angstrom_from_the_semiconductors": 20, "structure_from_the_learned_potential": {"lattice_angstrom": [[-5.035, 0.0, 0.0], [-2.518, -7.121, 0.0], [0.99, 1.828, 32.04]], "species": ["Cd", "Cd", "Cd", "C", "C", "C", "C", "C", "C", "C", "C", "C", "C", "C", "C", "C", "C", "C", "C", "C", "C", "C", "C", "C", "C", "C", "C", "C", "C", "C", "C", "C", "C", "C", "C", "C", "C", "C", "C", "C", "C", "C", "C", "C", "C", "C", "C", "C", "C", "C", "C", "C", "C", "C", "C", "C", "C", "C", "C", "C", "C", "C", "C", "C", "C", "C", "C", "C", "C", "C", "C", "C", "C", "C", "C", "C", "C", "C", "C", "C", "C", "C", "C", "C", "C", "C", "C", "C", "C", "C", "C", "C", "C", "C", "C", "C", "C", "C", "C", "Cd", "Cd", "Cd", "Cd", "Cd", "Cd", "Cd", "Cd", "Cd", "Cd", "Cd", "Cd", "Cd", "Cd", "Cd", "Cd", "Cd", "Cd", "Cd", "Cd", "Cd", "Cd", "Cd"], "cartesian_positions_angstrom": [[-5.094, -0.418, -9.206], [-3.071, -3.095, -8.627], [-5.079, -6.401, -8.61], [-2.531, -4.5, -6.899], [-5.04, -0.984, -6.926], [-6.291, -5.259, -6.881], [-3.771, -1.763, -6.891], [-2.521, -0.952, -6.885], [-3.792, -5.263, -6.841], [-1.269, -1.68, -6.798], [-5.04, -4.548, -6.747], [-6.297, -6.252, -5.693], [-2.516, -7.108, -5.7], [-1.262, -2.688, -5.681], [-3.776, -6.261, -5.685], [-5.036, -3.517, -5.673], [-2.515, -3.554, -5.674], [-5.039, -7.106, -5.674], [-3.77, -2.68, -5.666], [-3.784, -5.344, -4.405], [-6.306, -5.344, -4.409], [-2.526, -4.452, -4.406], [-5.027, -0.889, -4.414], [-2.516, -0.886, -4.404], [-3.771, -1.78, -4.402], [-5.046, -4.455, -4.399], [-1.254, -1.771, -4.401], [-5.036, -3.561, -3.147], [-6.294, -6.231, -3.147], [-2.518, -3.561, -3.147], [-3.777, -6.231, -3.147], [-2.518, 0.0, -3.147], [-3.777, -2.67, -3.147], [0.0, 0.0, -3.147], [-1.259, -2.67, -3.147], [-3.777, -1.78, -1.888], [-5.036, -4.451, -1.888], [-1.259, -1.78, -1.888], [-2.518, -4.451, -1.888], [-3.777, -5.341, -1.888], [-2.518, -0.89, -1.888], [-6.294, -5.341, -1.888], [-5.036, -0.89, -1.888], [-2.518, 0.0, -0.629], [-3.777, -2.67, -0.629], [0.0, 0.0, -0.629], [-1.259, -2.67, -0.629], [-2.518, -3.561, -0.629], [-3.777, -6.231, -0.629], [-5.036, -3.561, -0.629], [-6.294, -6.231, -0.629], [-3.777, -5.341, 0.629], [-2.518, -0.89, 0.629], [-6.294, -5.341, 0.629], [-5.036, -0.89, 0.629], [-1.259, -1.78, 0.629], [-2.518, -4.451, 0.629], [-3.777, -1.78, 0.629], [-5.036, -4.451, 0.629], [-2.518, -3.561, 1.888], [-3.777, -6.231, 1.888], [-5.036, -3.561, 1.888], [-6.294, -6.231, 1.888], [0.0, 0.0, 1.888], [-1.259, -2.67, 1.888], [-2.518, 0.0, 1.888], [-3.777, -2.67, 1.888], [-1.259, -1.78, 3.147], [-2.518, -4.451, 3.147], [-3.777, -1.78, 3.147], [-5.036, -4.451, 3.147], [-6.294, -5.341, 3.147], [-5.036, -0.89, 3.147], [-3.777, -5.341, 3.147], [-2.518, -0.89, 3.147], [-5.033, -7.117, 4.404], [-3.778, -2.677, 4.402], [-7.55, -7.114, 4.401], [-5.04, -3.561, 4.413], [-3.776, -6.228, 4.404], [-1.263, -2.672, 4.403], [-2.519, -3.562, 4.402], [-6.288, -6.228, 4.405], [-2.517, -0.898, 5.666], [-5.037, -0.935, 5.673], [-1.264, -1.772, 5.665], [-3.781, -5.311, 5.683], [-3.772, -1.76, 5.684], [-2.519, -4.464, 5.67], [-6.294, -5.318, 5.688], [-5.038, -4.461, 5.705], [-2.517, -7.027, 6.742], [-3.773, -2.769, 6.803], [-3.766, -6.312, 6.839], [-6.304, -6.315, 6.878], [-2.522, -3.501, 6.883], [-1.272, -2.69, 6.892], [-5.03, -7.075, 6.889], [-5.038, -3.466, 6.924], [-2.494, -5.17, 8.6], [-1.963, -1.355, 8.622], [-4.998, -3.978, 9.216], [-3.887, -3.596, 12.287], [-1.446, -2.311, 11.4], [-4.007, -0.969, 10.689], [-3.983, -6.468, 10.859], [-6.504, -5.186, 11.556], [-5.266, -3.942, 14.975], [-2.726, -2.371, 15.238], [-5.212, -1.22, 13.915], [-5.225, -6.867, 13.731], [-2.718, -5.405, 14.423], [-3.834, -4.235, 17.659], [-1.333, -2.759, 18.31], [-3.862, -1.3, 18.088], [-3.837, -7.272, 16.757], [-6.327, -5.691, 17.103], [-5.129, -4.551, 20.47], [-2.613, -3.266, 21.163], [-5.103, -1.654, 21.333], [-5.147, -7.416, 20.672], [-2.708, -6.145, 19.752]]}, "structure_relaxed_in_r2scan": {"lattice_angstrom": [[-5.035, 0.0, 0.0], [-2.518, -7.121, 0.0], [0.832, 1.8, 31.873]], "species": ["Cd", "Cd", "Cd", "C", "C", "C", "C", "C", "C", "C", "C", "C", "C", "C", "C", "C", "C", "C", "C", "C", "C", "C", "C", "C", "C", "C", "C", "C", "C", "C", "C", "C", "C", "C", "C", "C", "C", "C", "C", "C", "C", "C", "C", "C", "C", "C", "C", "C", "C", "C", "C", "C", "C", "C", "C", "C", "C", "C", "C", "C", "C", "C", "C", "C", "C", "C", "C", "C", "C", "C", "C", "C", "C", "C", "C", "C", "C", "C", "C", "C", "C", "C", "C", "C", "C", "C", "C", "C", "C", "C", "C", "C", "C", "C", "C", "C", "C", "C", "C", "Cd", "Cd", "Cd", "Cd", "Cd", "Cd", "Cd", "Cd", "Cd", "Cd", "Cd", "Cd", "Cd", "Cd", "Cd", "Cd", "Cd", "Cd", "Cd", "Cd", "Cd", "Cd", "Cd"], "cartesian_positions_angstrom": [[-5.041, -0.432, -9.162], [-3.193, -3.143, -8.617], [-5.035, -6.387, -8.605], [-2.522, -4.512, -6.86], [-5.032, -0.981, -6.903], [-6.283, -5.248, -6.846], [-3.763, -1.752, -6.871], [-2.513, -0.944, -6.877], [-3.784, -5.271, -6.821], [-1.262, -1.682, -6.797], [-5.028, -4.522, -6.782], [-6.295, -6.254, -5.691], [-2.512, -7.115, -5.696], [-1.266, -2.687, -5.684], [-3.776, -6.266, -5.675], [-5.034, -3.518, -5.678], [-2.521, -3.548, -5.67], [-5.038, -7.112, -5.666], [-3.773, -2.673, -5.665], [-3.777, -5.339, -4.403], [-6.297, -5.341, -4.405], [-2.518, -4.452, -4.408], [-5.035, -0.892, -4.411], [-2.519, -0.892, -4.399], [-3.777, -1.779, -4.403], [-5.037, -4.451, -4.407], [-1.261, -1.775, -4.402], [-5.036, -3.561, -3.147], [-6.294, -6.231, -3.147], [-2.518, -3.561, -3.147], [-3.777, -6.231, -3.147], [-2.518, 0.0, -3.147], [-3.777, -2.67, -3.147], [0.0, 0.0, -3.147], [-1.259, -2.67, -3.147], [-3.777, -1.78, -1.888], [-5.036, -4.451, -1.888], [-1.259, -1.78, -1.888], [-2.518, -4.451, -1.888], [-3.777, -5.341, -1.888], [-2.518, -0.89, -1.888], [-6.294, -5.341, -1.888], [-5.036, -0.89, -1.888], [-2.518, 0.0, -0.629], [-3.777, -2.67, -0.629], [0.0, 0.0, -0.629], [-1.259, -2.67, -0.629], [-2.518, -3.561, -0.629], [-3.777, -6.231, -0.629], [-5.036, -3.561, -0.629], [-6.294, -6.231, -0.629], [-3.777, -5.341, 0.629], [-2.518, -0.89, 0.629], [-6.294, -5.341, 0.629], [-5.036, -0.89, 0.629], [-1.259, -1.78, 0.629], [-2.518, -4.451, 0.629], [-3.777, -1.78, 0.629], [-5.036, -4.451, 0.629], [-2.518, -3.561, 1.888], [-3.777, -6.231, 1.888], [-5.036, -3.561, 1.888], [-6.294, -6.231, 1.888], [0.0, 0.0, 1.888], [-1.259, -2.67, 1.888], [-2.518, 0.0, 1.888], [-3.777, -2.67, 1.888], [-1.259, -1.78, 3.147], [-2.518, -4.451, 3.147], [-3.777, -1.78, 3.147], [-5.036, -4.451, 3.147], [-6.294, -5.341, 3.147], [-5.036, -0.89, 3.147], [-3.777, -5.341, 3.147], [-2.518, -0.89, 3.147], [-5.038, -7.12, 4.408], [-3.774, -2.677, 4.4], [-7.554, -7.123, 4.406], [-5.036, -3.558, 4.409], [-3.778, -6.23, 4.405], [-1.262, -2.673, 4.399], [-2.518, -3.561, 4.401], [-6.295, -6.23, 4.407], [-2.516, -0.9, 5.669], [-5.038, -0.932, 5.678], [-1.264, -1.776, 5.662], [-3.782, -5.31, 5.679], [-3.77, -1.763, 5.684], [-2.52, -4.461, 5.671], [-6.296, -5.319, 5.691], [-5.044, -4.456, 5.695], [-2.522, -7.053, 6.783], [-3.77, -2.767, 6.801], [-3.766, -6.305, 6.822], [-6.304, -6.322, 6.847], [-2.517, -3.502, 6.881], [-1.268, -2.694, 6.872], [-5.03, -7.063, 6.863], [-5.036, -3.466, 6.902], [-2.486, -5.185, 8.608], [-1.831, -1.303, 8.625], [-4.993, -4.015, 9.161], [-3.87, -3.569, 12.117], [-1.405, -2.25, 11.386], [-3.964, -0.932, 10.619], [-3.93, -6.453, 10.883], [-6.451, -5.16, 11.49], [-5.28, -3.985, 14.826], [-2.732, -2.415, 15.135], [-5.226, -1.216, 13.952], [-5.24, -6.863, 13.686], [-2.74, -5.384, 14.31], [-3.85, -4.246, 17.653], [-1.352, -2.74, 18.247], [-3.892, -1.297, 17.861], [-3.871, -7.211, 16.702], [-6.349, -5.624, 17.124], [-5.21, -4.595, 20.394], [-2.69, -3.32, 21.006], [-5.159, -1.693, 21.388], [-5.199, -7.526, 20.484], [-2.747, -6.208, 19.774]]}}], "run_times": ["structure search with the learned potential PET-MAD, 3 runs (122 to 175 atoms): 611 to 750 s each on 16 vCPUs (AMD EPYC, Intel Xeon).", "r²SCAN relaxation in our DFT code, 3 runs (122 to 175 atoms): 255 to 617 s each on 16 vCPUs (Intel Xeon).", "r²SCAN single point in our DFT code (145 atoms): 278 s on 16 vCPUs (Intel Xeon).", "r²SCAN single point in our DFT code, 2 runs (122 to 175 atoms): 67 to 169 s each on 16 vCPUs (AMD EPYC, Intel Xeon)."]}